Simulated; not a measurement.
{"formula": "Tl3ScS3", "space_group": "P2_1/m", "property": "electric field gradients and quadrupole couplings", "method": {"name": "r²SCAN+rVV10", "program": "dft", "known_error": "In our tests on 74 crystals, 83 quadrupole couplings of various elements lay typically 10% from the measured ones, and within 25% four times in five, though small ones can be far off."}, "notes": ["The gradients are for atoms at rest. Vzz is the tensor's principal value of largest size. A coupling is the size of eQVzz/h, for the isotope's tabulated quadrupole moment Q (Stone, IAEA, INDC(NDS)-0833, 2021). A site's number counts its element's sites in the structure's order.", "Spin–orbit coupling is left out, which can move the gradients at and beside Tl. In our tests it moved some heavy elements' by next to nothing, and Bi's in Bi₂Se₃ by over half.", "We haven't compared a gradient at Tl1, Tl2 and Tl3 with measurement, so the known error doesn't cover it.", "The remaining notes are on the crystal's structure and ground state.", "Without spin–orbit coupling, a narrow gap in r²SCAN+rVV10 of a compound of Sb, Te, Hg or Tl can be too wide as well as too narrow."], "values": {"sites": {"Tl1": {"Vzz_1e21_V_per_m2": -12.1, "asymmetry": 0.66}, "Tl2": {"Vzz_1e21_V_per_m2": -15.3, "asymmetry": 0.11}, "Tl3": {"Vzz_1e21_V_per_m2": -14.8, "asymmetry": 0.33}, "Sc": {"Vzz_1e21_V_per_m2": 0.65, "asymmetry": 0.68, "Vzz_axis": "along a", "isotope": "45Sc", "quadrupole_coupling_size_MHz": 3.47, "highest_NQR_line_MHz": 0.707}, "S1": {"Vzz_1e21_V_per_m2": 4.01, "asymmetry": 0.1, "isotope": "33S", "quadrupole_coupling_size_MHz": 6.73, "highest_NQR_line_MHz": 3.37}, "S2": {"Vzz_1e21_V_per_m2": 0.97, "asymmetry": 0.73, "isotope": "33S", "quadrupole_coupling_size_MHz": 1.62, "highest_NQR_line_MHz": 0.88}, "S3": {"Vzz_1e21_V_per_m2": -4.07, "asymmetry": 0.69, "isotope": "33S", "quadrupole_coupling_size_MHz": 6.82, "highest_NQR_line_MHz": 3.67}}}, "structure": {"cell": {"a": 8.428, "b": 3.839, "c": 11.313, "beta": 93.29}, "sites": [["Tl", "2e", 0.1118, 0.25, 0.3533], ["Tl", "2e", 0.1576, 0.25, 0.8624], ["Tl", "2e", 0.6603, 0.25, 0.8786], ["Sc", "2e", 0.6112, 0.25, 0.3851], ["S", "2e", 0.1785, 0.25, 0.6055], ["S", "2e", 0.5981, 0.25, 0.6125], ["S", "2e", 0.5911, 0.25, 0.156]], "relaxed_in": "r²SCAN+rVV10", "starting_structure": "a calculated one from the Alexandria database"}, "ground_state": {"method": "r²SCAN+rVV10", "program": "dft", "energy_above_hull_meV_per_atom": 0, "magnetic_order": "none"}, "run_times": {"this_property": ["r²SCAN+rVV10 single point with electric field gradients (14 atoms, 120 k-points): 7 s on 16 vCPUs (AMD EPYC)."]}}